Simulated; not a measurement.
{"formula": "Ba4AgTi3O12", "space_group": "Im-3m", "property": "orbital make-up of the electronic states", "method": {"name": "r²SCAN, with Löwdin's projections of the states", "program": "our DFT code", "known_error": "In our tests on 61 crystals, our DFT code and VASP agreed within 0.05 eV on a centre and 1 point on a share nine times in ten, but another choice of orbitals often changes a share by 10 to 60% of itself, and typically moves a centre by 0.1 eV, or by 0.3 for an early metal's d and 0.7 for a metal's p."}, "notes": ["Our DFT code projects the states on free atoms' orbitals, made orthogonal by Löwdin's method, and our own script averages over energy, so counts and shares are approximate.", "A shell's centre is the mean energy of the middle 80% of its filled states, over all its element's atoms, and its marks are the means around their 10% and 90% points. Its count includes its share of the bonds, so a formally empty shell has one too.", "What a shell has below the lowest energy that is counted, as in the 2s bands of N, O and F, is left out, so its count can be short.", "Energies are from the Fermi level, and states are counted down to −12 eV, or −17 for Ba 5p. A shell may have gaps between its marks, so its centre is a mean and needn't be a level. Weight in a distant band can pull a mark far out, and the centre too.", "Densities of states are of both spins, and are converged to about 5%, except beside narrow peaks and in dips. Those at the Fermi level are averaged over about 0.1 eV, so beside a steep edge they take in its tail.", "The rest of the states lies in shells that aren't named, such as most elements' outer s, or in no orbital, as between the atoms. Most metals' empty p shells aren't projected on, so their neighbours' counts and shares take in part of that weight.", "The empty d shell of Ba is projected on for the shares, and not for the counts.", "The d shell of Ba is wide enough to take in part of the neighbours' states, so its weight at the Fermi level can be too high.", "These states are calculated without spin–orbit coupling, which would split Ba 5p."], "caution": "The crystal's structure or ground state is in some doubt; see the notes after the results.", "structure": {"cell": {"a": 8.056}, "sites": [["Ag", "2a", 0, 0, 0], ["Ba", "8c", 0.25, 0.25, 0.25], ["Ti", "6b", 0, 0.5, 0.5], ["O", "12d", 0.25, 0, 0.5], ["O", "12e", 0.2607, 0, 0]], "relaxed_in": "r²SCAN", "starting_structure": "a calculated one from the Alexandria database"}, "values": {"filled_shells": {"Ag 4d": {"electrons_per_atom": 8.9, "centre_eV": -4.99, "lower_mark_eV": -6.1, "upper_mark_eV": -1.5}, "Ba 5p": {"electrons_per_atom": 5.9, "centre_eV": -10.19, "lower_mark_eV": -10.5, "upper_mark_eV": -8.5}, "Ti 3d": {"electrons_per_atom": 2.0, "centre_eV": -2.96, "lower_mark_eV": -4.6, "upper_mark_eV": -1.5}, "O 2p": {"electrons_per_atom": 5.1, "centre_eV": -2.07, "lower_mark_eV": -4.4, "upper_mark_eV": -0.5}}, "states_at_the_fermi_level_per_eV_per_atom": 0.17, "mean_states_per_eV_per_atom_in_ranges_from_the_fermi_level": {"−1.5 to 0 eV": 0.96, "−0.3 to 0 eV": 0.34, "0 to 0.3 eV": 0.14, "0 to 1.5 eV": 0.1}, "shares_at_the_fermi_level_percent": {"O 2p": 58, "Ag 4d": 27, "Ti 3d": 8, "the rest": 7}, "states_at_the_fermi_level_per_eV_per_atom_of_its_element": {"Ag 4d": 0.91, "Ba 5d": 0.002, "Ti 3d": 0.086, "O 2p": 0.16}}, "ground_state": {"method": "r²SCAN", "program": "our DFT code", "energy_above_hull_meV_per_atom": 66, "magnetic_order": "none"}, "notes_on_the_results": {"notes": ["Within 1.5 eV of the Fermi level the density of states, per eV and atom and averaged over about 0.1 eV, is highest (1.63) at −1.30 eV. It stays above half of that from −1.53 to −0.78 eV, which reaches beyond those 1.5 eV. Within 1.5 eV of the Fermi level it is lowest (0.000) at the upper end of that range.", "The remaining notes are on the crystal's structure and ground state.", "The ground state's Fermi level lies about 1.0 eV below a gap of about 1.9 eV, with 3 holes between them for every 20 atoms.", "By the formula's charges, there are holes on its Ag or its anions, which r²SCAN may spread too far. So the real crystal may have moments or a gap, as most other salts with such holes do in our calculations."]}, "run_times": {"this_property": ["Our DFT code, r²SCAN single point with density of states, 2 runs (20 atoms, 6×6×6 k-mesh, 12×12×12 k-mesh for the density of states): 36 to 45 s each on 16 vCPUs (Intel Xeon).", "Of these, the runs added for the analysis of the shells (methods run: r²SCAN) used 9.6 vCPU-minutes.", "Of these, the runs added for the analysis of the Fermi level (methods run: r²SCAN) used 12 vCPU-minutes.", "A calculation may also rest on runs that weren't added for it."]}}